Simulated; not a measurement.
{"formula": "Y2W2Si2C", "space_group": "C2/m", "property": "relaxed structure and formation energy", "method": {"name": "r²SCAN", "program": "dft", "known_error": "On alloys and other crystals with few anions or none in our tests, it missed measured formation enthalpies by 0.05 eV per atom and volumes by 1.5% on average. Its competing phases and elements may have used one too. Put on one zero, their energies agreed within 0.13 meV per atom in nine of ten, but about one magnetic run in fifty ended in another state."}, "notes": ["A learned potential took the relaxation's first steps, and DFT finished it. No distortion of lower symmetry was looked for, except any that an order of spins or orbitals brings, so the crystal may be unstable against one.", "The values with spin–orbit coupling rest on a further run, with no atom moved. All the others leave it out.", "The hull is built from a list of measured and predicted phases of these elements, in the same method. Most of those were relaxed by a learned potential and then loosely by DFT, which in a few left the potential's cell as it was.", "In our tests the cohesive energies of 22 transition metals missed by 0.4 eV per atom on average, and a compound carries its elements' errors in proportion.", "The states at the Fermi level are averaged over about 0.1 eV.", "The formation energy is relative to hcp Y (ferromagnetic in r²SCAN, unlike the real metal; the moments lower that metal by about 40 meV per Y atom), bcc W, diamond Si and graphite.", "Our list of phases has no other structure of this formula, so none was compared."], "values": {"formation_energy_eV_per_atom": -0.608, "energy_above_hull_meV_per_atom": 0, "cohesive_energy_eV_per_atom": 6.48, "band_gap_eV": 0.0, "states_at_fermi_level_per_eV_per_atom": 0.25, "unenhanced_sommerfeld_coefficient_mJ_per_K2_per_mol_of_atoms": 0.59, "density_g_per_cm3": 8.29, "volume_Å3_per_atom": 17.57, "magnetic_order": "none", "formation_energy_with_spin_orbit_eV_per_atom": -0.6, "band_gap_with_spin_orbit_eV": 0.0, "states_at_fermi_level_with_spin_orbit_per_eV_per_atom": 0.23, "dimensions_of_bonding": 3, "is_polar": false, "nearest_neighbours_Å": {"W–C": 2.01, "Si–Si": 2.46, "Y–C": 2.61}, "neighbours": {"Y": "2 C at 2.61 Å (95° apart), 5 Si (2 at 3.00, 1 at 3.08 and 2 at 3.12 Å), 6 W at 3.27 to 3.60 Å and 1 Y at 3.54 Å", "W": "1 C at 2.01 Å, 3 Si (2 at 2.53 and 1 at 2.60 Å), 2 W at 2.70 Å and 6 Y at 3.27 to 3.60 Å", "Si": "1 Si at 2.46 Å, 3 W (2 at 2.53 and 1 at 2.60 Å) and 5 Y (2 at 3.00, 1 at 3.08 and 2 at 3.12 Å)", "C": "2 W at 2.01 Å (180° apart) and 4 Y at 2.61 Å [CW₂Y₄ octahedron, angles 85 to 95°]"}, "lowest_mixture_of_other_formulas": [{"formula": "YSi", "space_group": "Cmcm", "share_of_atoms": 0.571, "formation_energy_eV_per_atom": -0.9, "structure_is_from": "the Materials Project"}, {"formula": "WC", "space_group": "P-6m2", "share_of_atoms": 0.286, "formation_energy_eV_per_atom": -0.177, "structure_is_from": "the Materials Project"}, {"formula": "W", "share_of_atoms": 0.143}], "energy_above_that_mixture_meV_per_atom": -43}, "structure": {"cell": {"a": 11.043, "b": 3.838, "c": 7.117, "beta": 125.39}, "sites": [["Y", "4i", 0.4247, 0, 0.7028], ["W", "4i", 0.2074, 0, 0.0833], ["Si", "4i", 0.1321, 0, 0.6632], ["C", "2a", 0, 0, 0]], "relaxed_in": "r²SCAN", "before_relaxation": {"source": "a calculated one from the Open Quantum Materials Database", "space_group": "C2/m", "cell": {"a": 11.084, "b": 3.853, "c": 7.121, "beta": 125.3}, "sites": [["Y", "4i", 0.4251, 0, 0.7029], ["W", "4i", 0.2075, 0, 0.0841], ["Si", "4i", 0.132, 0, 0.6623], ["C", "2a", 0, 0, 0]]}}, "notes_on_the_results": {"notes": ["The relaxed crystal is itself among the listed phases, one from Alexandria.", "No lower state came from starting with parallel spins.", "Its electrons could fill whole bands, but these overlap the next by at least 0.76 eV."]}, "run_times": {"relaxation_and_ground_state": ["The learned potential PET-MAD, first guess at the structure, which DFT may not use (7 atoms): 9 s on 4 vCPUs (AMD EPYC).", "r²SCAN single point, 4 runs (7 atoms): from 7 s (72 k-points, spin-polarised) to 18 s (288 k-points, spin-polarised, light settings) on 4 vCPUs (AMD EPYC), summing to 52 s.", "r²SCAN single point (7 atoms, 756 k-points): 9 s on 16 vCPUs (AMD EPYC).", "r²SCAN relaxation (7 atoms, 300 k-points, 7 steps): 15 s on 16 vCPUs (AMD EPYC).", "r²SCAN single point with band energies, 2 runs (7 atoms, 360 k-points): 12 s (bands at 477 k-points) and 26 s (bands at 1,709 k-points) on 16 vCPUs (AMD EPYC).", "r²SCAN single point with band energies, 2 runs (7 atoms, 360 k-points): 13 s (bands at 56 k-points) and 17 s (bands at 60 k-points) on 4 vCPUs (AMD EPYC).", "r²SCAN single point with density of states (7 atoms, 192 k-points, 1,536-point k-mesh for the density of states): 8 s on 16 vCPUs (AMD EPYC).", "r²SCAN+SOC single point with density of states (7 atoms, 192 k-points, 1,536-point k-mesh for the density of states): 33 s on 16 vCPUs (AMD EPYC).", "Together these used 34 vCPU-minutes."]}}